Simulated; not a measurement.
{"material": "amorphous Hf₀.₈Ga₀.₂O₁.₉ on InAlAs₂", "family": "amorphous insulators on silicon, germanium and other cubic channels", "design": {"channel": "InAlAs2", "host": "Hf", "guest": "Ga", "share": 0.2, "nitrogen": 0}, "what": "one cell of amorphous Hf₀.₈Ga₀.₂O₁.₉", "formula": "Ga8Hf32O76", "method": "Quenched from the melt with the learned potential PET-MAD, which also gave the vibrations, and relaxed with its cell in r²SCAN (our DFT code). The gap with vibrations is from one snapshot, so its difference from the gap at rest is noisy. A gap is at Γ. It passes over one filled level for every 20 anions, and up to as many empty ones that are spread over fewer than ten atoms. The optical permittivity is from r²SCAN in VASP.", "check_against_measurements": {"summary": "This method failed its check, against internal photoemission from one group on 12 channels and photoemission from seven groups on silicon. Between channels, a change in the insulator's conduction edge over the channel's valence edge was 0.68 eV off (root mean square), where 0.5 was allowed and predicting no change gives 0.70. A change of insulator was 0.69 eV off for electrons, against 0.64, and 0.87 for holes, against 0.92. Without silica, both were about twice as far off as predicting no change. Against internal photoemission, the conduction edges of insulators other than silica lay 0.5 eV too low on silicon, on average, and 0.5 eV too high on germanium. Barriers for holes were 0.7 eV too high on average, and Al₂O₃'s and HfO₂'s on silicon 0.9 to 2.3 eV too high. Nine of the alloy channels weren't compared, SiGe among them. The channel's gap, which the barrier for electrons subtracts, is unchecked, as are the density, the permittivity and the bonds.", "properties": {}}, "caveats": ["By our own rule, a cell is partly crystallised if its cations' strongest Bragg peak is over half a perfect crystal's. Glassy ones have 0.15 to 0.4 of it, and some lie between.", "The hybrid's gaps of these glasses can miss those of real films by about 2 eV either way. Silica's is 9.9 eV against a measured 8.9 (Afanas'ev and Stesmans, 2000)."], "quench_ps": 13.8, "partly_crystallised": false, "density_g_cm3": 8.603, "optical_permittivity_zz": 4.108, "gap_ev": {"r2scan": 4.324, "hse06": 5.399, "dielectric_dependent_pbe0": 6.086, "dielectric_dependent_pbe0_with_vibrations": 5.812}, "cations": {"Ga": {"anions_around": 4.5, "median_bond_angstrom": 1.904}, "Hf": {"anions_around": 6.562, "median_bond_angstrom": 2.117}}, "largest_force_left_ev_angstrom": 0.054, "structure_from_learned_potential": {"lattice_angstrom": [[11.327, 0.0, 0.0], [0.0, 11.327, 0.0], [0.0, 0.0, 11.327]], "sites_fractional": [["O", 0.2461, 0.0942, 0.1953], ["O", 0.2381, 0.0934, 0.7403], ["O", 0.3508, 0.6537, 0.6637], ["O", 0.7053, 0.6391, 0.5607], ["O", 0.8436, 0.3811, 0.0809], ["O", 0.5211, 0.2062, 0.5295], ["O", 0.0454, 0.9814, 0.751], ["Hf", 0.8397, 0.2676, 0.5766], ["O", 0.9009, 0.5191, 0.638], ["O", 0.1694, 0.4883, 0.6346], ["O", 0.629, 0.2581, 0.8909], ["O", 0.2189, 0.8941, 0.0582], ["O", 0.2633, 0.8343, 0.7805], ["O", 0.8277, 0.3885, 0.4399], ["Hf", 0.5595, 0.7068, 0.0711], ["O", 0.9219, 0.2586, 0.2645], ["Hf", 0.9311, 0.526, 0.4594], ["Hf", 0.5135, 0.6704, 0.5631], ["O", 0.8143, 0.9848, 0.172], ["O", 0.1472, 0.3002, 0.7881], ["O", 0.3925, 0.4361, 0.1016], ["Hf", 0.3788, 0.1183, 0.6027], ["Hf", 0.5453, 0.1728, 0.3489], ["Hf", 0.8962, 0.6993, 0.9353], ["Hf", 0.6119, 0.1719, 0.0653], ["O", 0.5514, 0.5231, 0.6784], ["Hf", 0.5282, 0.4116, 0.9517], ["O", 0.0787, 0.0626, 0.5227], ["O", 0.9113, 0.4939, 0.2711], ["Ga", 0.1107, 0.0157, 0.1415], ["Hf", 0.7678, 0.3641, 0.2468], ["Hf", 0.3938, 0.7113, 0.837], ["O", 0.488, 0.6337, 0.2042], ["O", 0.1688, 0.2796, 0.3395], ["O", 0.9011, 0.3223, 0.7865], ["O", 0.6868, 0.5266, 0.2488], ["Ga", 0.0423, 0.3666, 0.2639], ["O", 0.3742, 0.3968, 0.5917], ["O", 0.6555, 0.0172, 0.7341], ["O", 0.261, 0.5853, 0.8639], ["Hf", 0.0856, 0.1662, 0.6713], ["O", 0.6125, 0.3456, 0.372], ["Ga", 0.5737, 0.1143, 0.8241], ["O", 0.2377, 0.2119, 0.5433], ["O", 0.8158, 0.8812, 0.9097], ["Ga", 0.8638, 0.005, 0.0082], ["O", 0.5433, 0.7674, 0.7408], ["O", 0.4421, 0.2431, 0.9972], ["O", 0.0184, 0.3143, 0.5814], ["Hf", 0.5504, 0.3869, 0.5477], ["Hf", 0.498, 0.4734, 0.2759], ["Hf", 0.8189, 0.6409, 0.2175], ["Ga", 0.6778, 0.9134, 0.2345], ["O", 0.4774, 0.1118, 0.1748], ["O", 0.7998, 0.8542, 0.6152], ["O", 0.3665, 0.7456, 0.4704], ["O", 0.444, 0.1799, 0.7555], ["Hf", 0.2252, 0.3894, 0.4817], ["O", 0.2196, 0.2948, 0.0161], ["O", 0.3705, 0.3973, 0.8501], ["Hf", 0.1187, 0.7503, 0.1019], ["Hf", 0.0285, 0.4411, 0.7438], ["O", 0.248, 0.6291, 0.1063], ["O", 0.0448, 0.072, 0.2884], ["O", 0.3808, 0.0814, 0.4085], ["O", 0.5, 0.5939, 0.9389], ["Hf", 0.9491, 0.9536, 0.5997], ["Ga", 0.2079, 0.561, 0.2635], ["O", 0.0272, 0.0365, 0.0017], ["O", 0.5814, 0.8136, 0.4812], ["O", 0.9049, 0.9345, 0.4189], ["O", 0.0376, 0.8753, 0.1992], ["O", 0.3736, 0.9438, 0.5886], ["Hf", 0.1933, 0.1032, 0.3853], ["O", 0.9052, 0.1192, 0.6581], ["Ga", 0.7492, 0.7733, 0.4698], ["O", 0.6096, 0.3561, 0.1081], ["Hf", 0.0551, 0.8336, 0.3735], ["O", 0.0526, 0.7942, 0.9342], ["O", 0.5193, 0.5346, 0.4459], ["Hf", 0.7013, 0.8538, 0.7631], ["O", 0.7747, 0.6843, 0.8019], ["O", 0.2136, 0.9124, 0.408], ["O", 0.1277, 0.6958, 0.2905], ["O", 0.6955, 0.4631, 0.88], ["O", 0.0902, 0.4818, 0.4033], ["Hf", 0.404, 0.9576, 0.0791], ["O", 0.9015, 0.693, 0.4041], ["O", 0.136, 0.4492, 0.1614], ["Hf", 0.2549, 0.8114, 0.5937], ["O", 0.9814, 0.5532, 0.8702], ["Hf", 0.1617, 0.9469, 0.8805], ["O", 0.419, 0.2971, 0.2906], ["O", 0.3899, 0.8812, 0.2353], ["O", 0.5834, 0.878, 0.1133], ["O", 0.0755, 0.8123, 0.5627], ["O", 0.7875, 0.1537, 0.4551], ["Hf", 0.2487, 0.4762, 0.0109], ["Hf", 0.4334, 0.9009, 0.3983], ["Hf", 0.8001, 0.3217, 0.9285], ["Hf", 0.2983, 0.2194, 0.866], ["O", 0.5939, 0.9956, 0.3477], ["Ga", 0.3131, 0.4933, 0.7193], ["O", 0.7009, 0.3583, 0.6425], ["O", 0.3172, 0.4904, 0.3561], ["O", 0.7842, 0.146, 0.9913], ["O", 0.7315, 0.7768, 0.3006], ["O", 0.2927, 0.0623, 0.9549], ["O", 0.9574, 0.6663, 0.1019], ["Hf", 0.7287, 0.5366, 0.7128], ["Hf", 0.8678, 0.0934, 0.3121], ["O", 0.428, 0.8085, 0.9785], ["O", 0.6994, 0.1826, 0.2328], ["Hf", 0.3383, 0.2407, 0.1447], ["O", 0.7389, 0.6802, 0.0571], ["O", 0.5453, 0.0376, 0.9649]]}, "structure_after_r2scan": {"lattice_angstrom": [[11.18, 0.024, 0.179], [0.024, 11.56, -0.023], [0.179, -0.023, 11.183]], "sites_fractional": [["O", 0.2541, 0.0823, 0.1918], ["O", 0.2348, 0.0969, 0.7425], ["O", 0.3496, 0.6527, 0.6626], ["O", 0.7099, 0.6351, 0.555], ["O", 0.8465, 0.3745, 0.0792], ["O", 0.5207, 0.2071, 0.5326], ["O", 0.041, 0.9883, 0.7546], ["Hf", 0.8412, 0.2719, 0.5765], ["O", 0.8994, 0.5098, 0.638], ["O", 0.1694, 0.489, 0.6287], ["O", 0.6283, 0.2587, 0.8907], ["O", 0.2203, 0.8935, 0.0554], ["O", 0.2633, 0.8323, 0.7821], ["O", 0.8249, 0.3915, 0.4411], ["Hf", 0.5531, 0.7087, 0.0717], ["O", 0.9261, 0.2618, 0.2687], ["Hf", 0.9253, 0.5291, 0.4563], ["Hf", 0.5134, 0.6672, 0.5581], ["O", 0.8176, 0.9878, 0.1695], ["O", 0.1513, 0.3043, 0.7895], ["O", 0.3897, 0.4359, 0.1066], ["Hf", 0.3764, 0.1171, 0.6046], ["Hf", 0.5494, 0.1719, 0.3521], ["Hf", 0.8953, 0.7023, 0.9319], ["Hf", 0.6108, 0.1748, 0.0672], ["O", 0.5482, 0.5236, 0.6786], ["Hf", 0.5264, 0.4107, 0.9554], ["O", 0.0772, 0.0664, 0.5266], ["O", 0.9085, 0.4988, 0.2699], ["Ga", 0.1121, 0.0118, 0.1419], ["Hf", 0.7702, 0.3652, 0.2493], ["Hf", 0.3911, 0.7076, 0.8393], ["O", 0.4847, 0.6305, 0.2064], ["O", 0.1842, 0.2746, 0.3207], ["O", 0.9114, 0.3158, 0.786], ["O", 0.6848, 0.5241, 0.2479], ["Ga", 0.0488, 0.3651, 0.2635], ["O", 0.3721, 0.3936, 0.5923], ["O", 0.6503, 0.0113, 0.7338], ["O", 0.2556, 0.5793, 0.8599], ["Hf", 0.0801, 0.1703, 0.678], ["O", 0.6147, 0.3441, 0.3723], ["Ga", 0.5756, 0.1169, 0.8231], ["O", 0.2389, 0.2108, 0.5395], ["O", 0.814, 0.8817, 0.9076], ["Ga", 0.8633, 0.0055, 0.0034], ["O", 0.5411, 0.7618, 0.7392], ["O", 0.4386, 0.2443, 0.0049], ["O", 0.0234, 0.3106, 0.5786], ["Hf", 0.5515, 0.3852, 0.5478], ["Hf", 0.4993, 0.4702, 0.2727], ["Hf", 0.8147, 0.6396, 0.2135], ["Ga", 0.6817, 0.9119, 0.2301], ["O", 0.4785, 0.1145, 0.1809], ["O", 0.7994, 0.8523, 0.6174], ["O", 0.3677, 0.7485, 0.4694], ["O", 0.4437, 0.1798, 0.7576], ["Hf", 0.2264, 0.3837, 0.4774], ["O", 0.2156, 0.2941, 0.0264], ["O", 0.3705, 0.3963, 0.8551], ["Hf", 0.1188, 0.7519, 0.098], ["Hf", 0.0316, 0.4428, 0.7428], ["O", 0.249, 0.6307, 0.0971], ["O", 0.0464, 0.077, 0.2859], ["O", 0.384, 0.079, 0.4099], ["O", 0.4955, 0.5926, 0.9417], ["Hf", 0.9448, 0.9604, 0.6037], ["Ga", 0.215, 0.567, 0.2579], ["O", 0.0289, 0.0343, 0.0022], ["O", 0.5841, 0.8113, 0.481], ["O", 0.9043, 0.9406, 0.4202], ["O", 0.0383, 0.8747, 0.2023], ["O", 0.3689, 0.9448, 0.589], ["Hf", 0.1942, 0.0966, 0.387], ["O", 0.8977, 0.1228, 0.6596], ["Ga", 0.7529, 0.7747, 0.4702], ["O", 0.6064, 0.356, 0.1126], ["Hf", 0.0522, 0.8302, 0.376], ["O", 0.0528, 0.7958, 0.9312], ["O", 0.5181, 0.5306, 0.4458], ["Hf", 0.6955, 0.8516, 0.7659], ["O", 0.7716, 0.685, 0.8006], ["O", 0.2117, 0.9151, 0.405], ["O", 0.1302, 0.6961, 0.291], ["O", 0.6969, 0.4604, 0.881], ["O", 0.0844, 0.4686, 0.4039], ["Hf", 0.4053, 0.9619, 0.079], ["O", 0.9056, 0.6978, 0.4063], ["O", 0.1337, 0.4586, 0.1615], ["Hf", 0.2537, 0.8115, 0.5969], ["O", 0.9774, 0.5555, 0.8669], ["Hf", 0.1627, 0.9514, 0.8782], ["O", 0.4207, 0.2971, 0.3008], ["O", 0.3967, 0.8797, 0.2348], ["O", 0.5895, 0.8769, 0.1074], ["O", 0.0734, 0.8191, 0.5668], ["O", 0.7847, 0.1604, 0.4554], ["Hf", 0.2483, 0.4724, 0.0105], ["Hf", 0.4371, 0.9016, 0.3989], ["Hf", 0.8018, 0.3193, 0.9262], ["Hf", 0.2974, 0.2202, 0.8729], ["O", 0.6002, 0.996, 0.3478], ["Ga", 0.3129, 0.4934, 0.7173], ["O", 0.6991, 0.3588, 0.6474], ["O", 0.3148, 0.4909, 0.3538], ["O", 0.7855, 0.1453, 0.9844], ["O", 0.7356, 0.7775, 0.2969], ["O", 0.2938, 0.0616, 0.9525], ["O", 0.9566, 0.6701, 0.0993], ["Hf", 0.7255, 0.5386, 0.7144], ["Hf", 0.8671, 0.0966, 0.3111], ["O", 0.4294, 0.8103, 0.9761], ["O", 0.7043, 0.1847, 0.2308], ["Hf", 0.3308, 0.2412, 0.1601], ["O", 0.7348, 0.6767, 0.0539], ["O", 0.5458, 0.0422, 0.9668]]}, "run_times": ["r²SCAN and HSE06 on the channel's crystal in our DFT code (8 atoms): 322 s on 16 vCPUs (Intel Xeon).", "melt, quench and vibrations of the glass with PET-MAD, 6 runs (116 atoms): 2,748 to 3,529 s each on 4 vCPUs (AMD EPYC).", "r²SCAN relaxation of the glass in our DFT code, 6 runs (116 atoms): 183 to 1,103 s each on 16 vCPUs (AMD EPYC).", "levels of the glass in our DFT code, once with HSE06 and twice with dielectric-dependent PBE0, 6 runs (116 atoms): 951 to 1,694 s each on 16 vCPUs (AMD EPYC).", "melt and quench of the insulator on the channel with PET-MAD, 10 runs (245 atoms): 1,240 to 1,692 s each on 16 vCPUs (AMD EPYC).", "r²SCAN relaxation of the stack in our DFT code, 10 runs (245 atoms): 242 to 1,433 s each on 16 vCPUs (AMD EPYC, Intel Xeon)."]}